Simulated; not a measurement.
{"title": "Selective deposition: binding and first reactions of TiI₄ [titanium tetraiodide] on amorphous Si₃N₄ with 4.3 NH₂ and 4.3 NH per nm²", "notation": "A star marks what is bound to the surface.", "series": [{"series": "Selective deposition: TiI₄ [titanium tetraiodide] on each surface", "what_changes": "the surface"}, {"series": "Selective deposition: each precursor on amorphous Si₃N₄ with 4.3 NH₂ and 4.3 NH per nm²", "what_changes": "the precursor"}], "method": {"slab": "The slab was cut from a glass that learned NEP potentials quenched from the melt, and that r²SCAN+rVV10 relaxed to zero stress. Its lower part is held, and the cut bonds there are capped with H. The learned PET-MAD-S 1.6 annealed both the glass and the slab's top, and r²SCAN+rVV10 then chose among several forms. For this record DFT relaxed all but the 39 held atoms of the slab's 105 (Si₃₁N₄₆H₂₈), in a periodic cell of 10.73 by 10.87 Å at 87° (1.16 nm²) that is 27.5 Å high.", "dft": "Plane-wave PAW DFT, with a cutoff of 510 eV (around which the plane waves fade out), the Γ point alone, Gaussian smearing of 0.01 eV and a dipole correction. Each gas is one molecule in a box, at the same cutoff. Structures were converged on r²SCAN+rVV10's own forces, to 0.03 eV/Å unless a doubt says otherwise, by our optimiser, in which a learned potential only chooses the next point. Each energy is then a single point with a search for lower electronic states, magnetic ones included. The values in HSE06-D3(BJ), optB88-vdW, rev-vdW-DF2 and ωB97M-V are such single points on r²SCAN+rVV10's structures, and not those methods' own minima or saddles. ωB97M-V was run only where r²SCAN+rVV10 gives the slab a gap of over 1.2 eV in all the states concerned.", "search_for_poses": "Poses of the whole molecule were proposed by the learned potential PET-MAD-S 1.6.0 and another learned potential, from 208 starts and by brief heating. DFT relaxed 7 of the lowest. The bound state is the lowest that stayed whole, of those and of the reactions' own starts, and a lower one may exist.", "search_for_reactions": "The sorts of reaction were chosen by rule, from the molecule's groups and the face's sites. Each was searched with the potential PET-MAD (PET-MAD-S 1.6, learned from r²SCAN without spin), with D3(BJ) added, from many docked starts at a few sites of each kind and from the lowest poses, by climbing from half-made bonds and by driving them. A second search with a learned potential proposed further paths. DFT followed the likeliest paths of the likeliest sorts, going by their tops and by how firmly their products are held. A product is its own path's, and a lower one may lie at another site. A saddle has a negative curvature in DFT, and was followed down on both sides. No barrier was searched for between the gas, the bound state and a path's own start. A lower path, or another reaction altogether, may exist.", "warnings": "The optimiser's points go through the program's interface for dynamics, which can warn of a trajectory's energy whenever the search jumps to an unrelated structure. A real change of electronic state at a given structure shows against its single point, and is then listed as a doubt.", "states": "All of these are r²SCAN+rVV10's, unless a key names another method. An atom's number is its place in the cell, and a bonded neighbour is any atom within about 1.3 times the sum of the covalent radii, which at a saddle can be a mere contact. Energies count from the surface before the step, with any arriving gas far away. An imaginary wavenumber is from DFT's curvature along a direction that the optimiser's model gave, so its size is a lower limit. A slab's gap and edges are those of the whole thin slab at its k-points, surface states and underside included, so they aren't the material's own. Where a molecule has no bound empty level, its LUMO is a state of its box. The dipole is the whole cell's, and is positive where its positive end is on top. Lists of vibrations hold the other atoms still, and so can give a smaller imaginary one. Positions are those of the molecule and the atoms that hold it, with the vacuum along +z."}, "known_errors": ["This method's transition states missed our check against measurements: r²SCAN+rVV10 put 18 of 19, mostly of small molecules on silicon and metals, lower against the gas than experiments do, and was off by 0.38 eV on average (76% of their mean size, or 3.7 decades in a rate at 250 °C), and rev-vdW-DF2 by 0.30 eV (59%). A second check judged r²SCAN+rVV10's mean errors by pass marks that we fixed beforehand. Its measurements are mostly of small molecules, and its desorptions mostly of weakly bound ones, near 200 K. The 55 free-energy barriers to desorption from metals were 22% off, mostly too high, which passes, but is no better than guessing one value for all (rev-vdW-DF2 was 30% off, mostly too low, and misses). Without Au and Ag r²SCAN+rVV10's error is 32%, which would miss. The 31 on bare oxides and graphite were 18% off, which passes (rev-vdW-DF2 was 29% off, and misses). The 20 prefactors of desorption were 1.5 decades off, mostly too high, which only just passes, but is no better than guessing one value for all. The 16 free-energy barriers to a first reaction on metals were 26% off, mostly too low, which misses (rev-vdW-DF2 was 26% off, mostly too low, and misses). The 14 free-energy barriers to a layer's decomposition on metals were 51% off, mostly too high, which misses, and is no better than guessing one value for all (rev-vdW-DF2 was 50% off, and misses). The worst was four times too high, in a perfect layer that left its fragments no free site, and 3 more layers gave no value. The 10 chances that a precursor reacts at a collision were 4.2 decades off, too high in 8, which misses, and is no better than guessing one value for all (rev-vdW-DF2 was 4.0 decades off, too high in 8, and misses). About half of those references are our estimates from the dose that saturates a face, whereas the calculation is for its best site. The 12 chances that H₂ or CH₄ reacts at a collision with a metal were 1.6 decades off, too high in 12, which passes (rev-vdW-DF2 was 1.0 decades off, too high in 10, and passes). The 43 full layers' densities were 27% off, which misses. On metals the outcome was right for 42 of 43 molecules that react on heating, and 18 of 27 that leave whole, which misses. Another 5 of its slowest cases hadn't ended. No rate was checked for a precursor of Mo, Ru or Hf, on a native oxide, or for any precursor on a layer.", "In r²SCAN+rVV10, 39 bound states moved by 0.02 eV on average (1% of the binding), and by 0.2 eV at most. The tops of 34 fastest reactions moved by 0.11 eV (11% of the barrier): four were lower by 0.1 to 0.5 eV, and three were higher, the worst by 0.8 and 1.2 eV. Once a slower reaction's top fell by 0.5 eV, which made it the fastest. Both searches share their potentials and their rules for sites, so they can miss the same path.", "Outside the rates, energies are electronic ones, extrapolated to no smearing, with no zero-point, thermal or entropy terms and no spin–orbit coupling. They hold for this slab and coverage, and the slab's size wasn't varied for this case.", "The face is one ideal slab, without steps, defects or impurities other than any that its description names, and it carries one such molecule in each cell.", "These are calculated steps on ideal slabs, and no forecast of whether or where a film grows, even where the methods agree. A rule that we built on such steps called 22 of 50 published cases of selective deposition rightly (44%), where always saying “no selectivity” gets 25.", "The Si₃N₄ slab isn't in its lowest form. The values here count from the slab as it was prepared, unless they say otherwise."], "doubts": ["This is one patch of 1.2 nm² of one glass, whose sites differ from each other and from other patches'. Its top has tetrahedra that share an edge, which may be unusually reactive.", "Some of these results are doubtful; see the notes after them."], "binding": {"value": {"quantity": "adsorption energy, which is negative where it binds. With its sign turned it's the barrier to desorption, if none lies in the way of adsorption", "eV": {"r²SCAN+rVV10": -1.93, "HSE06-D3(BJ)": -2.61, "optB88-vdW": -1.91, "rev-vdW-DF2": -1.7, "ωB97M-V": -2.24}, "agreement": "The slab's 5 methods with dispersion agree on the sign, and span 0.91 eV, or 47% of r²SCAN+rVV10's value."}, "held_by": "1 bond between its Ti and the face's N and 3 hydrogen bonds between its I and the face's H", "shortest_distances_Å": {"its Ti to the face's N": 1.84, "its I to the face's H": 2.51}, "its_most_stretched_bond": "Ti–I, by 12%", "states": {"the surface alone": {"bonded_neighbours_Å": {"Si69": "N50 1.73, N70 1.74, N72 1.74, N57 1.78, Si59 2.41", "N72": "H90 1.01, Si69 1.74, Si59 1.75"}, "bader_charges_e": {"Si69": 3.18, "N72": -1.96}, "gap_eV": {"r²SCAN+rVV10": 3.77, "HSE06-D3(BJ)": 4.4}, "band_edges_from_the_vacuum_eV": {"r²SCAN+rVV10": {"highest_filled": -4.53, "lowest_empty": -0.76}, "HSE06-D3(BJ)": {"highest_filled": -5.15, "lowest_empty": -0.75}}, "dipole_e_Å": 0.48}, "the free molecule": {"bonded_neighbours_Å": {"Ti106": "I110 2.54, I108 2.54, I109 2.54, I107 2.54", "I107": "Ti106 2.54"}, "bader_charges_e": {"Ti106": 1.68, "I107": -0.42}, "homo_lumo_gap_eV": {"r²SCAN+rVV10": 2.63, "HSE06-D3(BJ)": 3.38}}, "the bound molecule": {"bonded_neighbours_Å": {"Si69": "N70 1.73, N50 1.73, N57 1.77, N72 1.77, Si59 2.42", "N72": "Si69 1.77, Si59 1.79, Ti106 1.84", "Ti106": "N72 1.84, I109 2.66, I110 2.67, I107 2.78, I108 2.85", "I107": "Ti106 2.78"}, "bader_charges_e": {"Si69": 3.17, "N72": -2.0, "Ti106": 1.85, "I107": -0.58, "sum over the atoms from the gas": -0.38}, "gap_eV": {"r²SCAN+rVV10": 1.65, "HSE06-D3(BJ)": 2.49}, "dipole_e_Å": -0.87}}, "vibrations": {"method": "r²SCAN+rVV10, harmonic, with imaginary wavenumbers written as negative", "moving_atoms": "H3I4N2Ti", "zero_point_energy_less_the_reactants_eV": 0.06, "wavenumbers_per_cm": [3330, 3173, 3096, 1624, 1606, 1405, 930, 878, 802, 585, 546, 387, 362, 317, 286, 227, 213, 190, 126, 94, 91, 84, 81, 58, 57, 45, 40, 33, 27, 23]}, "positions_Å": "N50 0.96 9.68 11.63; N57 3.03 8.00 12.12; Si59 -0.09 8.57 12.44; Si69 2.17 9.36 12.83; N70 2.93 10.84 13.31; N72 0.91 8.74 13.91; Ti106 0.88 8.59 15.74; I107 -1.36 10.20 16.08; I108 3.31 7.10 15.73; I109 2.22 10.27 17.31; I110 -0.57 6.45 16.40"}, "reactions": [{"sort": "exchange of its I with the face's N–H", "equation": "N–H* + TiI₄ → N–TiI₃* + HI", "reacting_bonds": {"where_the_path's_search_began": "at an NH₂ bonded to one Si, with that group's own hydrogen", "bonds_to_form": ["Ti106–N103"], "bonds_to_break": ["N103–H104", "Ti106–I108"], "pairs_that_the_search_drew_together": ["H104–I108"]}, "outcome": "Two saddles were found on the path.", "doubts": ["Some of these results are doubtful; see the notes after them."], "values": [{"quantity": "barrier, from the bound molecule to the highest saddle", "eV": {"HSE06-D3(BJ)": 1.26, "optB88-vdW": 1.08, "rev-vdW-DF2": 1.06}}, {"quantity": "energy of the highest saddle, from the reactants apart", "eV": {"HSE06-D3(BJ)": -1.35, "rev-vdW-DF2": -0.64}}, {"quantity": "reaction energy with all the products on the surface, from the reactants apart", "eV": {"r²SCAN+rVV10": -1.56, "HSE06-D3(BJ)": -2.11, "optB88-vdW": -1.5}}, {"quantity": "reaction energy with the by-product in the gas, from the reactants apart", "eV": {"r²SCAN+rVV10": -0.54, "HSE06-D3(BJ)": -0.95, "optB88-vdW": -0.5, "rev-vdW-DF2": -0.38}, "agreement": "The slab's 4 methods with dispersion agree on the sign, and span 0.57 eV, or 106% of r²SCAN+rVV10's value."}, {"quantity": "desorption energy of the by-product, which includes the surface's relaxation afterwards, with no barrier searched for", "eV": {"r²SCAN+rVV10": 1.02, "HSE06-D3(BJ)": 1.16, "optB88-vdW": 1.0, "rev-vdW-DF2": 0.92}, "agreement": "The slab's 4 methods with dispersion agree on the sign, and span 0.24 eV, or 24% of r²SCAN+rVV10's value."}], "notes": ["Where two minima follow each other on the path, the saddle between them wasn't located. They can differ in conformation or in bonding."], "states": [{"state": "the path's start", "is": "a minimum", "energy_eV": -0.86, "lengths_Å": {"Ti106–N103": 2.29, "N103–H104": 1.02, "Ti106–I108": 3.04, "H104–I108": 5.22}, "bonded_neighbours_Å": {"N103": "H104 1.02, H105 1.03, Si71 1.77, Ti106 2.29", "H104": "N103 1.02", "Ti106": "N97 2.20, N103 2.29, I109 2.62, I107 2.70, I110 2.74, I108 3.04", "I108": "Ti106 3.04"}, "bader_charges_e": {"N103": -1.61, "H104": 0.42, "Ti106": 1.85, "I108": -0.6, "sum over the atoms from the gas": -0.15}, "gap_eV": {"r²SCAN+rVV10": 1.14, "HSE06-D3(BJ)": 2.0}, "other_bonds_since_the_reactants": "N97–Ti106 formed"}, {"state": "saddle 1", "is": "a saddle", "lengths_Å": {"Ti106–N103": 2.25, "N103–H104": 1.02, "Ti106–I108": 3.55, "H104–I108": 5.58}, "angles_deg": {"H104–N103–Ti106": 103, "I108–Ti106–N103": 120}, "imaginary_wavenumber_per_cm": 22, "bonded_neighbours_Å": {"N103": "H104 1.02, H105 1.04, Si71 1.77, Ti106 2.25", "H104": "N103 1.02", "Ti106": "N97 2.20, N103 2.25, I109 2.57, I107 2.66, I110 2.66", "I108": "none"}, "bader_charges_e": {"N103": -1.61, "H104": 0.42, "Ti106": 1.85, "I108": -0.66}, "gap_eV": {"r²SCAN+rVV10": 1.11, "HSE06-D3(BJ)": 1.92}, "dipole_e_Å": -0.6, "other_bonds_since_the_reactants": "N97–Ti106 formed"}, {"state": "intermediate 1", "is": "a minimum", "energy_eV": -1.66, "lengths_Å": {"Ti106–N103": 2.22, "N103–H104": 1.02, "Ti106–I108": 5.03, "H104–I108": 5.14}, "bonded_neighbours_Å": {"N103": "H104 1.02, H105 1.02, Si71 1.77, Ti106 2.22", "H104": "N103 1.02", "Ti106": "N103 2.22, N91 2.25, N97 2.30, I109 2.61, I107 2.66, I110 2.66", "I108": "none"}, "bader_charges_e": {"N103": -1.56, "H104": 0.42, "Ti106": 1.91, "I108": -0.68}, "gap_eV": {"r²SCAN+rVV10": 1.11, "HSE06-D3(BJ)": 1.83}, "dipole_e_Å": -0.74, "other_bonds_since_the_reactants": "N91–Ti106 and N97–Ti106 formed"}, {"state": "intermediate 2", "is": "a minimum", "energy_eV": -1.34, "lengths_Å": {"Ti106–N103": 2.15, "N103–H104": 1.05, "Ti106–I108": 4.92, "H104–I108": 2.57}, "other_bonds_since_the_reactants": "N91–Ti106 and N97–Ti106 formed"}, {"state": "saddle 2", "is": "a saddle", "energy_eV": -0.84, "lengths_Å": {"Ti106–N103": 1.97, "N103–H104": 1.66, "Ti106–I108": 4.61, "H104–I108": 1.74}, "angles_deg": {"H104–N103–Ti106": 114, "I108–Ti106–N103": 41}, "imaginary_wavenumber_per_cm": 190, "bonded_neighbours_Å": {"N103": "H105 1.02, Si71 1.74, Ti106 1.97", "H104": "I108 1.74", "Ti106": "N103 1.97, N91 2.34, N97 2.35, I109 2.61, I107 2.65, I110 2.83", "I108": "H104 1.74"}, "bader_charges_e": {"N103": -1.63, "H104": 0.15, "Ti106": 1.94, "I108": -0.24}, "gap_eV": {"r²SCAN+rVV10": 1.47, "HSE06-D3(BJ)": 2.39}, "dipole_e_Å": -0.74, "other_bonds_since_the_reactants": "N91–Ti106 and N97–Ti106 formed"}, {"state": "the path's end", "is": "a minimum", "energy_eV": -1.56, "lengths_Å": {"Ti106–N103": 1.91, "N103–H104": 2.68, "Ti106–I108": 5.66, "H104–I108": 2.42}, "bonded_neighbours_Å": {"N103": "H105 1.02, Si71 1.69, Ti106 1.91", "H104": "N70 1.06", "Ti106": "N103 1.91, N91 2.38, N97 2.41, I109 2.61, I107 2.62, I110 2.85", "I108": "none"}, "bader_charges_e": {"N103": -1.7, "H104": 0.44, "Ti106": 1.93, "I108": -0.72}, "gap_eV": {"r²SCAN+rVV10": 1.57, "HSE06-D3(BJ)": 2.37}, "dipole_e_Å": -1.19, "other_bonds_since_the_reactants": "N70–H104, N91–Ti106 and N97–Ti106 formed"}, {"state": "the surface after the step", "is": "a minimum", "lengths_Å": {"Ti106–N103": 1.88}, "bonded_neighbours_Å": {"N103": "H105 1.02, Si71 1.71, Ti106 1.88", "Ti106": "N103 1.88, N91 2.34, N97 2.35, I109 2.65, I107 2.66, I110 2.87"}, "bader_charges_e": {"N103": -1.64, "Ti106": 1.96}, "gap_eV": {"r²SCAN+rVV10": 1.75, "HSE06-D3(BJ)": 2.82}, "band_edges_from_the_vacuum_eV": {"r²SCAN+rVV10": {"highest_filled": -6.42, "lowest_empty": -4.67}, "HSE06-D3(BJ)": {"highest_filled": -7.04, "lowest_empty": -4.22}}, "dipole_e_Å": -0.75, "other_bonds_since_the_reactants": "N91–Ti106 and N97–Ti106 formed"}, {"state": "the leaving gas", "is": "a molecule of HI", "lengths_Å": {"H104–I108": 1.61}, "bonded_neighbours_Å": {"H104": "I108 1.61", "I108": "H104 1.61"}, "bader_charges_e": {"H104": -0.06, "I108": 0.06}, "homo_lumo_gap_eV": {"r²SCAN+rVV10": 5.62, "HSE06-D3(BJ)": 6.2}}], "vibrations_at_its_top": {"method": "r²SCAN+rVV10, harmonic, with imaginary wavenumbers written as negative", "moving_atoms": "H4I4N2Ti", "zero_point_energy_less_the_reactants_eV": 0.06, "wavenumbers_per_cm": [3495, 3438, 3133, 3099, 1519, 1513, 1152, 1054, 1004, 988, 642, 603, 582, 525, 392, 385, 281, 258, 253, 237, 198, 115, 91, 91, 77, 67, 56, 45, 42, 33, 24, 17, -14]}, "positions_Å": {"saddle 1": "Si71 1.31 1.42 13.19; N97 1.29 4.85 14.02; N103 0.84 1.97 14.81; H104 0.95 1.22 15.49; H105 -0.17 2.19 14.75; Ti106 1.52 3.79 15.94; I107 -0.52 3.05 17.48; I108 4.45 5.52 14.93; I109 3.42 2.42 17.01; I110 1.29 6.20 17.05", "the surface after the step": "Si71 1.30 1.39 13.22; N91 -1.51 3.06 13.98; N97 1.29 4.69 14.03; N103 0.87 1.84 14.82; H105 1.23 1.20 15.53; Ti106 0.14 3.38 15.60; I107 -1.53 2.18 17.29; I109 2.11 3.91 17.30; I110 -1.16 5.91 16.01"}, "notes_on_the_results": {"doubts": ["At its path's end the HI has given its proton to another atom, so its desorption energy includes its forming again.", "By the path's end, N70–H104 formed too. The energies include that."]}}], "rates": {"about": "Rates are by transition-state theory, from each named method's energies on r²SCAN+rVV10's structures, with a value for each temperature. The spread is the range of the methods' logarithms. rev-vdW-DF2 and optB88-vdW are close kin, so their agreement shows little. Gases are ideal, with their translation, rigid rotation, symmetry number and spin. Calculated vibrations are r²SCAN+rVV10's harmonic ones, of the whole molecule and of the surface's light atoms that it engages. A small imaginary one counts as real, and any under 50 cm⁻¹ is raised to that. Every site is taken to cover 0.2 nm², to match the calculated one, to ignore its neighbours and to trap each molecule that strikes it while it's empty. Desorption follows from that by detailed balance. “At once” marks a constant over kT/h, about 10¹³ s⁻¹, where this theory fails and no spread is given. A reaction's rate is how fast an unreacted site is converted for good, if that were its only reaction. A product can fall back until its by-product leaves, or until a further step uses it up, which is assumed to take a second. Only the time that a site spends unreacted is counted, so a rate can exceed that step's. The rate includes the wait for a molecule, so it can't exceed the collisions, and methods that all reach that limit may still differ on the barrier. Tunnelling, other conformers and a weakly bound molecule's free gliding are left out, so the spread isn't the whole error. These are single steps on an ideal face, and not rates of growth.", "celsius": [150, 250, 350, 450], "gas_pressure_Pa": 10, "log10_collisions_with_a_site_per_second": [4.0, 4.0, 4.0, 3.9], "the_whole_molecule": {"vibrations": "calculated", "entropy_of_adsorption_J_per_mol_K_at_250_C_and_1_bar": -201, "desorption": {"log10_prefactor_per_second_at_250_C": 18.3, "arrhenius_activation_energy_eV_at_250_C": {"r²SCAN+rVV10": 1.8, "rev-vdW-DF2": 1.57, "optB88-vdW": 1.78, "HSE06-D3(BJ)": 2.48, "ωB97M-V": 2.11}, "log10_rate_constant_per_second": {"r²SCAN+rVV10": [-3.1, 1.0, 3.7, 5.7], "rev-vdW-DF2": [-0.4, 3.2, 5.6, 7.3], "optB88-vdW": [-2.9, 1.1, 3.9, 5.9], "HSE06-D3(BJ)": [-11.3, -5.6, -1.8, 1.0], "ωB97M-V": [-6.8, -2.0, 1.2, 3.6], "spread": [10.9, 8.8, 7.4, 6.3]}}, "log10_share_of_sites_taken_if_it_did_not_react": {"r²SCAN+rVV10": [0.0, 0.0, -0.2, -1.8], "rev-vdW-DF2": [0.0, -0.1, -1.6, -3.4], "optB88-vdW": [0.0, 0.0, -0.3, -1.9], "HSE06-D3(BJ)": [0.0, 0.0, 0.0, 0.0], "ωB97M-V": [0.0, 0.0, 0.0, -0.2], "spread": [0.0, 0.1, 1.6, 3.4]}}, "reactions": [{"equation": "N–H* + TiI₄ → N–TiI₃* + HI", "vibrations": "calculated", "over_its_transition_state_from_the_bound_molecule": {"log10_prefactor_per_second_at_250_C": 11.7, "arrhenius_activation_energy_eV_at_250_C": {"r²SCAN+rVV10": 1.07, "rev-vdW-DF2": 1.04, "optB88-vdW": 1.05, "HSE06-D3(BJ)": 1.24}, "log10_rate_constant_per_second": {"rev-vdW-DF2": [-0.7, 4.4], "optB88-vdW": [-0.9, 1.5, 3.1, 4.3], "HSE06-D3(BJ)": [-3.1, -0.3]}}, "log10_reverse_rate_constant_per_second": {"rev-vdW-DF2": [4.0, 5.5, 6.6, 7.4], "optB88-vdW": [4.0, 5.6, 6.6, 7.4], "HSE06-D3(BJ)": [2.8, 4.6, 5.9, 6.7]}, "desorption_of_its_by_product": {"log10_prefactor_per_second_at_250_C": 15.8, "arrhenius_activation_energy_eV_at_250_C": {"r²SCAN+rVV10": 0.85, "rev-vdW-DF2": 0.75, "optB88-vdW": 0.82, "HSE06-D3(BJ)": 0.99}, "log10_rate_constant_per_second": {"r²SCAN+rVV10": [5.7, 7.6, 8.9, 9.9], "rev-vdW-DF2": [6.9, 8.6, 9.7, 10.6], "optB88-vdW": [6.0, 7.9, 9.1, 10.1], "HSE06-D3(BJ)": [4.0, 6.3, 7.8, 8.9], "spread": [2.9, 2.3, 1.9, 1.7]}}, "log10_chance_that_a_colliding_molecule_reacts_before_it_leaves": {"r²SCAN+rVV10": [0.0], "rev-vdW-DF2": [-0.5, -1.5, -2.3, -2.9], "optB88-vdW": [0.0], "HSE06-D3(BJ)": [0.0, 0.0, 0.0, 0.0]}, "log10_rate_per_site_per_second": {"rev-vdW-DF2": [-0.7, 1.0], "optB88-vdW": [-0.9, 1.5, 2.8, 2.3], "HSE06-D3(BJ)": [-0.3]}}]}, "notes_on_the_results": {"doubts": ["One of the face's protons moved to, or well towards, another atom under the bound molecule. The binding includes that, and no barrier to it was searched for."]}, "run_times": ["placing of the adsorbate's starts, by geometry alone: 3 s on 4 vCPUs (AMD EPYC).", "relaxations with a learned potential, and not DFT, 2 runs (110 atoms): 1 to 30 s each on one shared H100.", "anneals by molecular dynamics, and relaxations with a learned potential, and not DFT, 2 runs (108 to 110 atoms): 34 to 61 s each on one shared H100.", "search for poses with the learned potential PET-MAD-S 1.6.0 and D3 (110 atoms): 972 s on 16 vCPUs (Intel Xeon).", "r²SCAN+rVV10 relaxation, with the learned potential PET-MAD choosing the steps, 13 runs (105 to 110 atoms): 28 to 96 s each on 16 vCPUs (AMD EPYC, Intel Xeon).", "r²SCAN+rVV10 single point, with a search for lower electronic states, 13 runs (105 to 110 atoms): 33 to 215 s each on 16 vCPUs (AMD EPYC, Intel Xeon).", "r²SCAN+rVV10 relaxation of a molecule in the DFT code, with the learned potential PET-MAD choosing the steps, 2 runs (2 to 5 atoms): 11 to 26 s each on 8 vCPUs (AMD EPYC).", "r²SCAN+rVV10 single point of a molecule in the DFT code, with a search for lower electronic states, 2 runs (2 to 5 atoms): 13 to 25 s each on 8 vCPUs (AMD EPYC).", "search for the step's paths with the learned potential PET-MAD and D3(BJ) (110 atoms): 3,316 s on 16 vCPUs (Intel Xeon).", "first guesses at the step's saddles with the learned potential PET-MAD and D3(BJ) (110 atoms): 378 s on 16 vCPUs (Intel Xeon).", "searches for saddles and their ends with a learned potential, and not DFT, 3 runs (110 atoms): 22 to 274 s each on one shared H100.", "turning groups about their bonds, with no energies: 4 s on 4 vCPUs (Intel Xeon).", "checks of the proposed structures with the learned potential PET-MAD and D3(BJ) (110 atoms): 340 s on 8 vCPUs (Intel Xeon).", "r²SCAN+rVV10 search for saddles and their ends in the DFT code, with the learned potential PET-MAD choosing the steps (110 atoms): 1,057 s on 32 vCPUs (AMD EPYC).", "rev-vdW-DF2 single point of a molecule in the DFT code, with a search for lower electronic states, 2 runs (2 to 5 atoms): 17 to 57 s each on 8 vCPUs (AMD EPYC, Intel Xeon).", "optB88-vdW single point of a molecule in the DFT code, with a search for lower electronic states, 2 runs (2 to 5 atoms): 17 to 51 s each on 8 vCPUs (AMD EPYC, Intel Xeon).", "HSE06-D3(BJ) single point of a molecule in the DFT code, with a search for lower electronic states (5 atoms): 41 s on 16 vCPUs (Intel Xeon).", "HSE06-D3(BJ) single point of a molecule in the DFT code, with a search for lower electronic states (2 atoms): 20 s on 8 vCPUs (AMD EPYC).", "rev-vdW-DF2 single point, with a search for lower electronic states, 3 runs (105 to 110 atoms): 24 to 71 s each on 16 vCPUs (AMD EPYC, Intel Xeon).", "optB88-vdW single point, with a search for lower electronic states, 3 runs (105 to 110 atoms): 23 to 43 s each on 16 vCPUs (AMD EPYC).", "HSE06-D3(BJ) single point, with a search for lower electronic states (105 atoms): 13 s on one H200.", "rev-vdW-DF2 single points on 6 structures in the DFT code, with a search for lower electronic states (110 atoms): 311 s on 16 vCPUs (AMD EPYC).", "optB88-vdW single points on 6 structures in the DFT code, with a search for lower electronic states (110 atoms): 376 s on 16 vCPUs (Intel Xeon).", "HSE06-D3(BJ) single points on 6 structures in the DFT code, with a search for lower electronic states (110 atoms): 1,053 s on 16 vCPUs (AMD EPYC).", "r²SCAN+rVV10 force constants by finite differences in the DFT code, 11 runs (105 to 110 atoms): 76 to 667 s each on 16 vCPUs (AMD EPYC, Intel Xeon).", "r²SCAN+rVV10 force constants by finite differences in the DFT code, 2 runs (2 to 5 atoms): 106 to 120 s each on 8 vCPUs (AMD EPYC, Intel Xeon).", "ωB97M-V single point, with a search for lower electronic states (105 atoms): 25 s on one H200.", "ωB97M-V single point of a molecule in the DFT code, with a search for lower electronic states (5 atoms): 44 s on 16 vCPUs (AMD EPYC).", "HSE06-D3(BJ) single point, with a search for lower electronic states, 2 runs (110 atoms): 140 to 248 s each on 16 vCPUs (AMD EPYC, Intel Xeon).", "ωB97M-V single point, with a search for lower electronic states, 2 runs (110 atoms): 521 to 816 s each on 16 vCPUs (AMD EPYC, Intel Xeon)."]}